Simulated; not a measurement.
{"formula": "Pt2CuAg", "space_group": "R3m", "property": "plasma frequency and Fermi velocity", "method": {"name": "r²SCAN", "program": "The DFT code and BoltzTraP2 26.3.1", "known_error": "In our tests on 28 metals, its plasma frequencies missed the measured ones by 13% in the median and were mostly too high, most of all in the magnets Fe and FeSn, at 1.7 and 2.6 times the measured."}, "notes": ["BoltzTraP2 interpolated the bands from 338 irreducible k-points. The sums over the Fermi surface are at 300 K, without spin–orbit coupling. The plasma frequency is Drude's, unscreened. All electrons are taken to have one mean free path λ, which isn't calculated. Correlations that make electrons heavier are left out."], "caution": "The crystal's structure or ground state is in some doubt; see the notes after the results.", "values": {"plasma_frequency_eV": 7.04, "rms_fermi_velocity_1e5_m_per_s": 8.55, "resistivity_times_mean_free_path_1e-16_ohm_m2": 8.63, "lowest_plasma_frequency_eV": 4.91, "highest_plasma_frequency_eV": 7.89, "resistivity_times_mean_free_path_along_best_axis_1e-16_ohm_m2": 6.96, "resistivity_times_mean_free_path_along_worst_axis_1e-16_ohm_m2": 16.6}, "structure": {"cell": {"a": 2.757, "c": 27.064}, "sites": [["Pt", "3a", 0, 0, 0], ["Pt", "3a", 0, 0, 0.179], ["Cu", "3a", 0, 0, 0.5896], ["Ag", "3a", 0, 0, 0.4226]], "relaxed_in": "r²SCAN", "starting_structure": "a calculated one from the Alexandria database"}, "ground_state": {"method": "r²SCAN", "program": "dft", "energy_above_hull_meV_per_atom": 8, "magnetic_order": "none"}, "notes_on_the_results": {"notes": ["The plasma frequency is 7.89 eV in the ab plane and 4.91 along c, with a root mean square of 7.04. On their own k-mesh, these sums have 0.38 states per eV and atom at the Fermi level.", "The resistivity times λ is 6.96 × 10⁻¹⁶ Ω m² in the ab plane and 16.6 along c, with a harmonic mean of 8.63.", "The remaining notes are on the crystal's structure and ground state.", "Another structure of this formula, one from Alexandria in space group R-3m, lies 6 meV per atom below the crystal."]}, "run_times": {"this_property": ["r²SCAN single point with band energies, 3 runs (4 atoms, 784 k-points): from 14 s (bands at 140 k-points) to 24 s (bands at 320 k-points) on 4 vCPUs (Intel Xeon), summing to 61 s.", "BoltzTraP2, band interpolation and Boltzmann transport, 2 runs (4 atoms, 6 bands): 11 s (338 irreducible k-points) and 12 s (140 irreducible k-points) on 4 vCPUs.", "Together these used 5.6 vCPU-minutes."]}}